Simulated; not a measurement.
{"formula": "YMg2Pt2", "space_group": "I4/mmm", "property": "relaxed structure and formation energy", "method": {"name": "r²SCAN", "program": "our DFT code", "known_error": "On alloys and other crystals with few anions or none in our tests, it missed measured formation enthalpies by 0.05 eV per atom and volumes by 1.5% on average. Its competing phases and elements may have used any of our builds. Put on one zero, their energies agreed within 0.13 meV per atom in nine of ten, but about one magnetic run in fifty ended in another state."}, "notes": ["A learned potential took the relaxation's first steps, and DFT finished it. No distortion of lower symmetry was looked for, except any that an order of spins or orbitals brings, so the crystal may be unstable against one.", "The values with spin–orbit coupling rest on a further run, with no atom moved. All the others leave it out. In our tests on six compounds, our DFT code and VASP differed by 0.01 eV per atom on average in the coupling's effect on the formation energy.", "The hull is built from a list of measured and predicted phases of these elements, in the same method. Most of those were relaxed by a learned potential and then loosely by DFT, which in a few left the potential's cell as it was.", "In our tests the cohesive energies of 22 transition metals missed by 0.4 eV per atom on average, and a compound carries its elements' errors in proportion.", "The states at the Fermi level are averaged over about 0.1 eV.", "The formation energy is relative to hcp Y (ferromagnetic in r²SCAN, unlike the real metal; the moments lower that metal by about 40 meV per Y atom), hcp Mg and fcc Pt.", "Our list of phases has no other structure of this formula, so none was compared."], "structure": {"cell": {"a": 3.991, "c": 12.442}, "sites": [["Y", "2a", 0, 0, 0], ["Mg", "4d", 0, 0.5, 0.25], ["Pt", "4e", 0, 0, 0.3928]], "relaxed_in": "r²SCAN", "before_relaxation": {"source": "a calculated one from the Alexandria database", "space_group": "I4/mmm", "cell": {"a": 4.003, "c": 12.606}, "sites": [["Y", "2a", 0, 0, 0], ["Mg", "4d", 0, 0.5, 0.25], ["Pt", "4e", 0, 0, 0.3934]]}}, "values": {"formation_energy_eV_per_atom": -0.932, "energy_above_hull_meV_per_atom": 53, "cohesive_energy_eV_per_atom": 4.71, "band_gap_eV": 0.0, "states_at_fermi_level_per_eV_per_atom": 0.45, "unenhanced_sommerfeld_coefficient_mJ_per_K2_per_mol_of_atoms": 1.07, "density_g_per_cm3": 8.84, "volume_Å3_per_atom": 19.82, "magnetic_order": "none", "formation_energy_with_spin_orbit_eV_per_atom": -0.905, "band_gap_with_spin_orbit_eV": 0.0, "states_at_fermi_level_with_spin_orbit_per_eV_per_atom": 0.45, "dimensions_of_bonding": 3, "is_polar": false, "nearest_neighbours_Å": {"Mg–Pt": 2.67, "Pt–Pt": 2.67, "Y–Pt": 3.12}, "neighbours": {"Y": "8 Pt at 3.12 Å [distorted cube]", "Mg": "4 Pt at 2.67 Å and 4 Mg at 2.82 Å", "Pt": "1 Pt at 2.67 Å, 4 Mg at 2.67 Å and 4 Y at 3.12 Å"}, "shortest_distances_of_other_pairs_Å": {"Y–Mg": 3.7, "Y–Y": 3.99}, "lowest_mixture_of_other_formulas": [{"formula": "Mg3Pt2", "space_group": "C2/c", "share_of_atoms": 0.5, "formation_energy_eV_per_atom": -0.82, "structure_is_from": "our own calculations"}, {"formula": "YMgPt", "space_group": "Pnma", "share_of_atoms": 0.3, "formation_energy_eV_per_atom": -1.016, "structure_is_from": "our own calculations"}, {"formula": "YPt", "space_group": "Pnma", "share_of_atoms": 0.2, "formation_energy_eV_per_atom": -1.351, "structure_is_from": "the Materials Project"}], "energy_above_that_mixture_meV_per_atom": 53}, "notes_on_the_results": {"notes": ["No lower state came from starting with parallel or opposed spins."]}, "run_times": {"relaxation_and_ground_state": ["The learned potential PET-MAD, first guess at the structure, which DFT may not use (5 atoms): 13 s on 4 vCPUs (AMD EPYC).", "Our DFT code, r²SCAN single point, 10 runs: from 5 s (5 atoms, 400 k-points, light settings) to 15 s (10 atoms, 200 k-points, spin-polarised, light settings) on 4 vCPUs (AMD EPYC), summing to 86 s.", "Our DFT code, r²SCAN single point (10 atoms, 288 k-points, spin-polarised, light settings): 11 s on 16 vCPUs (AMD EPYC).", "Our DFT code, r²SCAN relaxation (5 atoms, 400 k-points, 5 steps): 10 s on 4 vCPUs (Intel Xeon).", "Our DFT code, r²SCAN relaxation (5 atoms, 972 k-points, 4 steps): 7 s on 16 vCPUs (AMD EPYC).", "Our DFT code, r²SCAN single point with band energies (5 atoms, 512 k-points, bands at 210 k-points): 9 s on 4 vCPUs (AMD EPYC).", "Our DFT code, r²SCAN single point with density of states (5 atoms, 243 k-points, 1,944-point k-mesh for the density of states): 9 s on 4 vCPUs (Intel Xeon).", "Our DFT code, r²SCAN+SOC single point with density of states (5 atoms, 243 k-points, 1,944-point k-mesh for the density of states): 12 s on 16 vCPUs (AMD EPYC).", "Together these used 16 vCPU-minutes."]}}